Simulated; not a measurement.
{"step": "HI* + O* → OH* + I*", "face": "tetragonal WSi₂(112)", "about": "Part of a network of reactions for the thermal atomic layer deposition of WSi2 on itself. The slab was cut from the crystal at rev-vdW-DF2's lattice (a = 3.226, c = 7.858 Å), and is 8.4 Å thick, with its lowest 57% of atoms held and Si outermost. In rev-vdW-DF2 it had the lowest surface energy of 19 endings of 9 low-index faces that aren't polar, each in its smallest cell, at chemical potentials midway between those of the film's equilibria with its two neighbouring solids. In rev-vdW-DF2's tests of this slab with Cl, CO and an adatom, a finer k-mesh than the energies' moved an energy of adsorption by up to 0.005 eV (0.3%), a wider cell (where the site was the same) by 0.04 eV (2.4%), and more held layers by 0.09 eV (5.5%), where the percentages are of those energies' mean size. Its outer atoms shift off their symmetric places, in patterns that lie within 0.02 eV a cell of one another. The film is taken to be this form of the crystal, though it may grow in another, or be amorphous.", "method": "Plane-wave PAW DFT in our DFT code. rev-vdW-DF2 made the structures and vibrations, from starts that learned potentials proposed, and r²SCAN+rVV10, optB88-vdW and RPBE are single points on those structures. optB88-vdW is close kin to rev-vdW-DF2, so their agreement shows little, and RPBE has no dispersion, so it binds large fragments too weakly. A star marks what is adsorbed. Each fragment is alone in its cell on a clean face, where a film that grows is crowded and rough. Energies are electronic, with no zero-point energy unless they say so. The slab is W24Si60, with its lowest 48 atoms held, in a cell of 1.24 nm² by 25 Å, with a dipole correction. Its k-mesh is 2×2 shifted for structures and 3×3 for energies, which are extrapolated from a Gaussian smearing of 0.2 eV. Each energy had a search for lower electronic states. rev-vdW-DF2's also tested for a magnet, and the other methods have spin only where it found one. Wavenumbers are with the slab held still, so by the reduced mass the stretch of a bond to one of its atoms is too low, by up to about half where that atom is much the lighter. Reactants and products are each at their lowest found, and apart, from runs that aren't among those timed here. Atoms count as bonded within 1.22 times the sum of their covalent radii plus 0.1 Å, and hollows of different stacking aren't told apart.", "search": "The learned potential PET-MAD began 18 scans and 40 guesses with the bonds half made, and refined the lowest, which it also tried at 24 other places. Another learned potential climbed from 32 copies of the lowest tops. DFT tried 3 of the lowest paths, and a lower one may exist. Moves between sites and conformers are taken to be faster than the step. One calculator jumped between all these structures, which is the likely cause of any warning on its trajectory's energy.", "known_errors": ["Against 15 barriers of small molecules on Ru, Rh, Ir and NiAl, derived from measurements (three are those of functionals that match molecular beams, one of them RPBE), the mean absolute error was 0.41 eV (46% of the mean size) in rev-vdW-DF2, 0.50 (55%) in r²SCAN+rVV10, 0.35 (39%) in optB88-vdW and 0.16 (18%) in RPBE. On average rev-vdW-DF2 put the 7 from the gas 0.56 eV (77%) too low, the 5 splittings on the surface 0.29 eV (31%) too low and the 3 recombinations 0.28 eV (22%) too high. In rev-vdW-DF2, 29 differences between them of over 0.2 eV (0.87 on average) were 58% off, and 86% had the right sign. So rev-vdW-DF2 missed our pass mark (0.2 eV and 25%, with differences under 50% off and 85% right in sign). RPBE met it. Trends between faces are barely tested. No measured case had a halogen, a precursor or a large ligand, or was on Mo or a silicide.", "A random 162 steps were searched again on PET-MAD alone, about three times as hard and from another seed. In rev-vdW-DF2 its top was over 0.1 eV lower (about 14% of a typical barrier) in 24, and that much higher in 11. Only 10 of the lower ones were converged saddles that lead to the products, and those were at most 0.5 eV lower.", "As a test of the program alone, VASP made r²SCAN+rVV10 single points on the same structures for 1099 steps of smaller fragments without spin. Its barriers differed from our DFT code's by a mean 0.004 eV (0.6% of their mean size), and by at most 0.03."], "outcome": "The top is a saddle that was converged on DFT's forces, with a negative curvature along its mode. DFT relaxations from its two sides gave the structures before and after it. Those could stop at 0.05 eV/Å, so either may be a shelf and no true minimum.", "top_above_the_reactants_eV": {"rev-vdW-DF2": -0.02, "r²SCAN+rVV10": 0.01, "optB88-vdW": -0.01, "RPBE": 0.1, "range": "0.12 eV, of values near zero (0.03 eV without RPBE)"}, "reaction_energy_eV": {"rev-vdW-DF2": -1.73, "r²SCAN+rVV10": -1.86, "optB88-vdW": -1.7, "RPBE": -1.94, "range": "0.24 eV, 13% of their mean size (0.16 eV without RPBE)", "signs": "agree"}, "rates": {"about": "By transition-state theory, at kT/h over the highest in free energy of the top and the two sides, with no tunnelling, diffusion or count of equivalent paths. Where two fragments meet, a constant is per site, and is to be multiplied by both coverages. The adsorbate's atoms vibrate harmonically on a rigid slab, with imaginary modes and those under 50 cm⁻¹ raised to that, which understates the entropy of what is loosely bound.", "°C": [200, 300, 400], "forward": {"rev-vdW-DF2_zero_point_change_to_the_top_eV": -0.01, "rev-vdW-DF2_prefactor_over_the_top_at_300_°C_per_s": "8.9e+11", "log10_rate_constant_per_s": {"rev-vdW-DF2": [12.3, 12.3, 12.2], "r²SCAN+rVV10": [12.0, 12.0, 12.0], "optB88-vdW": [12.2, 12.1, 12.1], "RPBE": [11.1, 11.2, 11.3], "range": [1.2, 1.1, 0.9], "range_without_RPBE": [0.3, 0.3, 0.2]}}, "backward": {"rev-vdW-DF2_zero_point_change_to_the_top_eV": -0.14, "rev-vdW-DF2_prefactor_over_the_top_at_300_°C_per_s": "1.0e+12", "log10_rate_constant_per_s": {"rev-vdW-DF2": [-4.6, -1.7, 0.3], "r²SCAN+rVV10": [-6.4, -3.2, -1.0], "optB88-vdW": [-4.5, -1.6, 0.4], "RPBE": [-8.2, -4.7, -2.2], "range": [3.7, 3.1, 2.6], "range_without_RPBE": [1.9, 1.6, 1.4]}}}, "in_rev-vdW-DF2": {"apart": {"HI*": "no bond to the slab", "O*": "O to 2 Si", "I*": "I to 1 Si", "OH*": "O to 1 Si"}, "along_the_path": {"before": {"eV_against_the_top_on_the_structures_mesh": -0.01, "parting_I1–H2_Å": 1.66, "forming_H2–O3_Å": 1.84, "bonded": "O to 2 Si"}, "top": {"eV_against_the_top_on_the_structures_mesh": 0.0, "parting_I1–H2_Å": 1.75, "forming_H2–O3_Å": 1.5, "bonded": "O to 2 Si"}, "after": {"eV_against_the_top_on_the_structures_mesh": -0.41, "parting_I1–H2_Å": 2.48, "forming_H2–O3_Å": 1.01, "bonded": "I to 1 Si; O to 2 Si"}}, "at_the_top": {"bonds_to_the_slab_Å": {"O3–Si(s)": [1.75, 1.76]}, "own_bonds_Å": {"I1–H2": 1.75}, "bader_charge_e": -1.58, "bader_charges_e": {"I1": -0.23, "H2": 0.21, "O3": -1.56}, "work_function_eV": {"clean": 4.63, "with_it": 4.9}, "largest_move_of_a_slab_atom_Å": 0.55, "wavenumbers_cm-1": "74i 26 43 214 357 460 666 755 1099", "structure_Å": "I1 0.00 0.00 2.72; H2 -0.80 -1.18 1.72; O3 -1.25 -2.31 0.84; Si(s) -2.48 -2.73 -0.36; Si(s) 0.07 -3.11 -0.01"}}, "doubts": ["Some of these results are doubtful; see the notes after them."], "notes_on_the_results": {"doubts": ["O* moves distant atoms of the slab by up to 0.49 Å, so its energy may include a change of the face itself.", "The top moves distant atoms of the slab by up to 0.47 Å, so its energy may include a change of the face itself."]}, "run_times": ["a search for a fragment's poses with the learned potential PET-MAD (86 atoms): 104 s on 16 vCPUs (AMD EPYC).", "a search for a step's saddles with the learned potential PET-MAD (87 atoms): 1,534 s on 16 vCPUs (AMD EPYC).", "rev-vdW-DF2 search for a saddle and its ends in our DFT code, with the learned potential PET-MAD choosing the steps (87 atoms): 701 s on 16 vCPUs (Intel Xeon).", "rev-vdW-DF2 relaxation of a slab in our DFT code (84 atoms): 26 s on 16 vCPUs (AMD EPYC).", "rev-vdW-DF2 single point on a slab in our DFT code, with a search for lower electronic states, 3 runs (84 to 87 atoms): 16 to 296 s each on 16 vCPUs (AMD EPYC, Intel Xeon).", "r²SCAN+rVV10 single point on a slab in our DFT code, with a search for lower electronic states, 2 runs (84 to 87 atoms): 82 to 157 s each on 16 vCPUs (AMD EPYC).", "optB88-vdW single point on a slab in our DFT code, with a search for lower electronic states, 2 runs (84 to 87 atoms): 29 to 100 s each on 16 vCPUs (AMD EPYC, Intel Xeon).", "RPBE single point on a slab in our DFT code, with a search for lower electronic states, 2 runs (84 to 87 atoms): 19 to 40 s each on 16 vCPUs (AMD EPYC).", "searches for saddles and their ends with a learned potential, and not DFT (87 atoms): 27 s on one shared H100.", "rev-vdW-DF2 force constants of an adsorbate by finite differences in our DFT code (87 atoms): 710 s on 16 vCPUs (Intel Xeon)."]}